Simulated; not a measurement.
{"formula": "CaGeF6", "space_group": "R-3", "property": "relaxed structure and formation energy", "method": {"name": "r²SCAN", "program": "dft", "known_error": "On oxides and halides in our tests, it missed measured formation enthalpies by 0.07 eV per atom and volumes by 1% on average. Its competing phases and elements may have used any of our builds. Put on one zero, their energies agreed within 0.13 meV per atom in nine of ten, but about one magnetic run in fifty ended in another state."}, "notes": ["The hull is built from a list of measured and predicted phases of these elements, in the same method. Most of those were relaxed by a learned potential and then loosely by DFT, which in a few left the potential's cell as it was.", "The formation energy is relative to fcc Ca, diamond Ge and F₂ molecules.", "The gap of a halide in r²SCAN is typically 25 to 35% too narrow, by our tests."], "values": {"formation_energy_eV_per_atom": -3.301, "energy_above_hull_meV_per_atom": 0, "cohesive_energy_eV_per_atom": 4.71, "band_gap_eV": 7.48, "gap_is_direct": false, "least_direct_gap_eV": 7.53, "density_g_per_cm3": 3.28, "volume_Å3_per_atom": 14.33, "magnetic_order": "none", "dimensions_of_bonding": 3, "is_polar": false, "nearest_neighbours_Å": {"Ge–F": 1.8, "Ca–F": 2.26}, "neighbours": {"Ca": "6 F at 2.26 Å [CaF₆ octahedron]", "Ge": "6 F at 1.80 Å [GeF₆ octahedron]", "F": "1 Ge at 1.80 Å and 1 Ca at 2.26 Å"}, "shortest_distances_of_other_pairs_Å": {"Ca–Ge": 3.86}, "lowest_mixture_of_other_formulas": [{"formula": "CaGe2F10", "space_group": "Pban", "share_of_atoms": 0.812, "formation_energy_eV_per_atom": -3.036, "structure_is_by_analogy": true}, {"formula": "CaF2", "space_group": "Fm-3m", "share_of_atoms": 0.188, "formation_energy_eV_per_atom": -4.245, "structure_is_from": "the Materials Project"}], "energy_above_that_mixture_meV_per_atom": -38}, "structure": {"cell": {"a": 5.294, "c": 14.167}, "sites": [["Ca", "3a", 0, 0, 0], ["Ge", "3b", 0, 0, 0.5], ["F", "18f", 0.0712, 0.3766, 0.0931]], "relaxed_in": "r²SCAN", "before_relaxation": {"source": "a calculated one from the Open Quantum Materials Database", "space_group": "R-3", "cell": {"a": 4.848, "c": 14.08}, "sites": [["Ca", "3a", 0, 0, 0], ["Ge", "3b", 0, 0, 0.5], ["F", "18f", 0.0141, 0.383, 0.0912]]}}, "notes_on_the_results": {"notes": ["DFT reaches this structure both by itself and after a learned potential has taken the relaxation's first steps. No distortion of lower symmetry was looked for, except any that an order of spins or orbitals brings, so the crystal may be unstable against one.", "Through its 6 F, Ca shares corners with 6 Ge. Through its 6 F, Ge shares corners with 6 Ca.", "Another structure of this formula, one built by analogy with a form of CaSnF₆, in space group Fm-3m, lies 7 meV per atom above the crystal.", "The relaxed crystal is itself among the listed phases, one from OQMD.", "No moments survive from a start with parallel spins.", "The band gap is indirect, from the zone-boundary point k = (0.5, 0, 0.5) to Γ. The least direct gap lies at Γ. Here k is in the reciprocal axes of the conventional cell."]}, "run_times": {"relaxation_and_ground_state": ["The learned potential PET-MAD, first guess at the structure, which DFT may not use (8 atoms): 12 s on 4 vCPUs (AMD EPYC).", "r²SCAN single point, 3 runs (8 atoms): from 7 s (98 k-points, spin-polarised) to 7 s (7×7×7 k-mesh) on 4 vCPUs (AMD EPYC), summing to 21 s.", "r²SCAN relaxation, 3 runs (8 atoms): from 6 s (4×4×4 k-mesh, 2 steps) to 10 s (98 k-points, 7 steps) on 4 vCPUs (AMD EPYC), summing to 23 s.", "r²SCAN single point with band energies, 2 runs (8 atoms, 98 k-points): 7 s (bands at 25 k-points) and 11 s (bands at 91 k-points) on 4 vCPUs (AMD EPYC).", "Together these used 4.9 vCPU-minutes."]}}